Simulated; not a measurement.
{"formula": "BaAu3Sb", "space_group": "Cmcm", "property": "Mössbauer parameters", "of": {"nucleus": "197Au"}, "method": {"name": "r²SCAN+rVV10", "program": "dft", "known_error": "Those of linear gold(I) were 11 to 38% too small, and those of square-planar gold(III) up to 1.9 mm/s off, most of all where the measured one is near zero."}, "notes": ["Spin–orbit coupling is left out, which can move the gradients at and beside Au and Sb. In our tests it moved some heavy elements' by next to nothing, and Bi's in Bi₂Se₃ by over half.", "Where the asymmetry is near 1, the signs and Vzz's axis say little.", "The line was fitted to shifts from −1.47 to +2.45 mm/s, so one outside that range may be further off."], "structure": {"cell": {"a": 6.661, "b": 10.768, "c": 6.988}, "sites": [["Ba", "4c", 0, 0.2467, 0.25], ["Au", "4c", 0, 0.6566, 0.25], ["Au", "8e", 0.2912, 0, 0], ["Sb", "4c", 0, 0.9005, 0.25]], "relaxed_in": "r²SCAN+rVV10", "starting_structure": "a calculated one from the Alexandria database"}, "values": {"sites": {"Au1": {"isomer_shift_mm_per_s": null, "quadrupole_splitting_mm_per_s": 3.03, "Vzz_1e21_V_per_m2": 26.1, "asymmetry": 0.77, "Vzz_axis": "along a"}, "Au2": {"isomer_shift_mm_per_s": null, "quadrupole_splitting_mm_per_s": 2.1, "Vzz_1e21_V_per_m2": 17.9, "asymmetry": 0.82, "Vzz_axis": "at 90° to its shortest bond (to Au)"}}}, "ground_state": {"method": "r²SCAN+rVV10", "program": "dft", "energy_above_hull_meV_per_atom": 43, "magnetic_order": "none"}, "notes_on_the_results": {"notes": ["The parameters are for atoms at rest. Velocities are for the γ ray of 77.3 keV. The splitting has the sign of eQVzz, for the ground level's tabulated quadrupole moment Q of +547 mb (Stone, IAEA, INDC(NDS)-0833, 2021). A site's number counts its element's sites in the structure's order.", "At Au1 the isomer shift comes out as +3.18 mm/s.", "At Au2 the isomer shift comes out as +2.45 mm/s.", "By Löwdin's projections in the DFT code, Au1's d orbitals hold 9.71 electrons, and dxy + dx²−y² − (dxz + dyz)/2 − dz² is −0.02, with z along the axis of Vzz; Au2's d orbitals hold 9.72 electrons, and dxy + dx²−y² − (dxz + dyz)/2 − dz² is −0.01, with z along the axis of Vzz. These counts move charge from anions to cations, so they compare only between sites with like neighbours, and to about 0.03 electron. A positive imbalance makes Vzz more positive, but uneven p orbitals, which aren't counted, often outweigh it.", "The isomer shift is against a source in Pt, from the density at the nucleus by a straight line that is fitted to the measured shifts of 12 sites. It misses those by nearly a fifth of their range, so the shift isn't given as a value."]}, "run_times": {"this_property": ["r²SCAN+rVV10 single point with electric field gradients (10 atoms, 1,536 k-points): 3.8 min on 4 vCPUs (Intel Xeon).", "r²SCAN+rVV10 single point with electric field gradients on a coarser k-mesh as a check (10 atoms, 720 k-points): 73 s on 4 vCPUs (Intel Xeon).", "r²SCAN+rVV10 single point (10 atoms, 384 k-points): 20 s on 16 vCPUs (AMD EPYC).", "Together these used 25 vCPU-minutes."]}}